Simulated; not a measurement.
{"formula": "PtAu5", "space_group": "Cmmm", "property": "Bader charges", "method": {"name": "r²SCAN, with Bader's analysis of the density", "program": "our DFT code", "known_error": "In our tests on over 100 crystals, our DFT code's and VASP's mean charges of an element differed by 0.01 e in the median, and by about 0.3 e at most, in perchlorates, where our DFT code's match a calculation with all the electrons."}, "notes": ["A Bader charge is not an oxidation state: in a salt it's usually smaller, and in an alloy it also counts how the atoms share the space.", "Our own script averages the atoms' charges, and gives any maximum of the density on a bond between two like atoms of a non-metal or metalloid to those atoms.", "Electrons between the atoms, as in an electride, count as an atom's unless the density has a maximum there.", "The values leave out spin–orbit coupling."], "caution": "The crystal's structure or ground state is in some doubt; see the notes after the results.", "structure": {"cell": {"a": 4.893, "b": 8.666, "c": 4.884}, "sites": [["Pt", "2a", 0, 0, 0], ["Au", "2c", 0.5, 0, 0.5], ["Au", "4i", 0, 0.3328, 0], ["Au", "4j", 0, 0.1645, 0.5]], "relaxed_in": "r²SCAN", "starting_structure": "a calculated one from the Alexandria database"}, "values": {"mean_charges_e": {"Pt": -0.11, "Au": 0.02}, "mean_basin_volumes_Å3": {"Pt": 17.6, "Au": 17.2}}, "ground_state": {"method": "r²SCAN", "program": "our DFT code", "energy_above_hull_meV_per_atom": 30, "magnetic_order": "none"}, "notes_on_the_results": {"notes": ["The remaining notes are on the crystal's structure and ground state.", "Another structure of this formula, one from Alexandria in space group Cmmm too but with its atoms arranged differently, lies 16 meV per atom below the crystal."]}, "run_times": {"this_property": ["Our DFT code, r²SCAN single point with Bader charges (6 atoms, 800 k-points): 18 s on 4 vCPUs (AMD EPYC)."]}}